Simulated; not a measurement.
{"property": "migration barrier, by several methods", "host": "Ga2O3", "host_structure": "β-phase", "defect": "interstitial Si", "charge": 4, "unpaired_electrons": 0, "definition": "The highest point of the lowest path that was found on which the guest can travel without end in at least one direction, counted from the defect's lowest form (a form is a relaxed local minimum), at a fixed charge and spin. As for diffusion in equilibrium, the path needn't pass through that form, though a guest that starts there has to get out of it first. The guest may take a host atom's site while that atom stays beside it (within 3.3 Å for the lowest form, unless the path has a lower one, and about 4.5 Å on the way, or 0.3 Å more in the larger cell). It leaves out the energy to form the defect, and any trapping at others. That path is r²SCAN's, for travel along [0 0 1]. A rough first look in r²SCAN tried the charges +4, +2 and 0. This one was taken as the lowest of those over part of the gap. It needn't be the stable one at a given Fermi level.", "in_every_method": "The structures are r²SCAN's, in fixed supercells on the host's r²SCAN lattice, and the other methods' values are at those. A method shares the doubts of those that it builds on. There is no zero-point, thermal or spin–orbit term, and the two functionals have no added dispersion term. The values are for supercells with no spin polarisation, and a state with opposite moments on two parts of the defect can be lower. A charged cell has a uniform background, and no correction, which would nearly cancel in a barrier.", "check_against_measurements": "The only measured barriers of interstitials in oxides were of H, Li and He in TiO₂, SnO₂ and In₂O₃. The methods agreed far better with each other than with those. The search can miss a lower form or path, which no later method would mend, and a measured barrier can include trapping or be along a harder direction.", "methods": [{"method": "r²SCAN", "program": "dft", "how": "Plane-wave PAW DFT, on the host's r²SCAN lattice, with the supercell fixed and all atoms free. Forms were relaxed from many starts and joined by climbing-image elastic bands, in r²SCAN at 420 eV, in 90 sites with one mean-value k-point. The search then went on from its low forms and hops in 240 sites with one mean-value k-point. In all it took 260 relaxations and 236 bands in r²SCAN. r²SCAN's barrier is from single points on the deciding structures, at 520 eV with 2×2×2 k-points. Those runs were made earlier, and aren't among the times below.", "known_error": "It missed 5 measured barriers in oxides by 0.42 eV on average (at worst 1.16 too low).", "doubts": ["Some of these results are doubtful; see the notes after them."], "barrier_eV": 1.32, "notes_on_the_results": {"doubts": ["In r²SCAN a form with the displaced host atom further from the guest, or the host further rearranged, lies up to 0.2 eV below the lowest compact form. It isn't the zero here, so the barrier may be too low by that much, or the defect may break up before it travels."]}}, {"method": "HSE06", "program": "dft", "how": "r²SCAN's value, plus the change from r²SCAN to HSE06 in self-consistent single points, in 90 sites at 520 eV with one mean-value k-point.", "known_error": "It missed 5 measured barriers in oxides by 0.44 eV on average (at worst 1.17 too low).", "barrier_eV": 1.27}, {"method": "RPA+ on r²SCAN's orbitals", "program": "dft", "how": "r²SCAN's value, plus the change from r²SCAN to exact exchange with random-phase correlation and a local short-range correction, evaluated once on r²SCAN's orbitals. That is for the whole cell of 90 sites at 500 eV, without the cores' correlation, at the one k-point (½, ½, 0).", "known_error": "It missed 5 measured barriers in oxides by 0.47 eV on average (at worst 1.16 too low). Another k-point moved its change by up to 0.24 eV in a test with a small gap, and by 0.03 or less in four others.", "barrier_eV": 1.28, "each_run_with_its_scf": ["21.7 minutes on 32 vCPUs, with 24 GiB", "22.4 minutes on 32 vCPUs, with 24 GiB"]}, {"method": "RPA+ on HSE06's orbitals", "program": "dft", "how": "HSE06's value, plus the change from HSE06 to exact exchange with random-phase correlation and a local short-range correction, evaluated once on HSE06's orbitals. That is for the whole cell of 90 sites at 500 eV, without the cores' correlation, at the one k-point (½, ½, 0).", "known_error": "It missed 5 measured barriers in oxides by 0.47 eV on average (at worst 1.16 too low). Other k-points moved its change by up to 0.05 eV in five hops in Si and Ge.", "barrier_eV": 1.29, "each_run_with_its_scf": ["26.1 minutes on 32 vCPUs, with 34 GiB", "25.9 minutes on 32 vCPUs, with 34 GiB"]}, {"method": "CCSD(T) embedded in RPA+", "program": "dft", "how": "The value in RPA+ on HSE06's orbitals, plus the change when coupled cluster with singles, doubles and perturbative triples replaces it for a region around the defect, in the same cell and at the same k-point. It keeps about 8 to 11 virtual natural orbitals for each occupied one, with an MP2 correction for more. The rest of the crystal stays in RPA+.", "known_error": "It missed 5 measured barriers in oxides by 0.46 eV on average (at worst 1.13 too low). A larger region or more virtual orbitals moved it by up to 0.03 eV in five simple closed-shell hops.", "why_null": "It wasn't run, since a region of whole shells, with all the nearest neighbours of the atoms that change, would have over about 48 occupied orbitals, the limit that was set for these machines' memory.", "barrier_eV": null}], "structures": {"about": "r²SCAN's places in the smaller cell, in Å, of the atoms near the change, at the minimum and then at the saddle, where like atoms are paired by nearness. The saddle needn't lie beside the minimum, so the arrows needn't show a single hop, and an atom's periodic image may be nearer to the guest than the place that is shown.", "unit_cell_ang": [[12.255, 0.0, 0.0], [0.0, 3.039, 0.0], [-1.386, 0.0, 5.64]], "supercell_ang": [[0.0, -9.117, 0.0], [7.513, -4.558, -5.64], [10.869, 0.0, 5.64]], "atoms": ["Si 0.00 0.00 0.00 → 0.57 0.03 0.25", "Ga 0.79 1.57 -3.90 → -0.12 1.58 -3.06", "Ga -1.38 1.56 -1.96 → -1.90 0.03 -0.56", "Ga -3.28 0.00 0.50 → -4.20 0.03 1.25", "O 0.86 -1.37 0.18 → 1.00 -1.54 0.06", "O 0.86 1.39 0.19 → 1.00 1.60 0.06", "O -1.29 0.04 1.03 → -0.92 0.03 1.05", "O -0.51 -0.01 -1.59 → -0.32 0.03 -1.53", "O -5.17 0.07 0.12 → -5.37 0.03 -0.08", "O 1.91 1.55 -2.53 → 1.77 1.54 -2.73", "O -0.46 3.10 -1.75 → -0.43 3.10 -1.91", "O -2.92 1.56 -0.86 → -2.88 1.56 -0.74", "O -3.01 -1.51 -0.65 → -2.88 -1.50 -0.74", "O 0.05 3.13 -4.51 → -0.02 3.08 -4.44", "O 0.05 -0.02 -4.46 → 0.04 0.03 -4.34", "O -3.40 -1.47 1.89 → -3.45 -1.51 1.94", "O -3.42 1.53 1.82 → -3.44 1.57 1.94", "O -2.24 1.53 -3.60 → -2.01 1.52 -3.68", "O 2.12 1.55 -5.35 → 2.31 1.60 -5.51", "O -5.75 0.00 2.90 → -5.55 0.03 2.74", "O 2.62 0.04 1.89 → 2.12 0.03 1.59", "Ga -3.89 1.55 -2.56 → -3.44 1.60 -2.52", "Ga 1.35 3.19 -5.96 → 1.16 3.01 -5.86", "Ga 1.34 -0.08 -5.95 → 1.36 0.03 -5.72", "Ga -4.63 -1.42 3.28 → -4.77 -1.58 3.36", "Ga -4.79 1.55 3.15 → -4.77 1.64 3.36", "O 3.24 0.02 -0.59 → 3.15 0.03 -0.67", "Ga 2.85 -1.50 0.50 → 2.93 -1.52 0.52", "Ga 2.86 1.53 0.53 → 2.93 1.59 0.52", "Ga 0.06 3.08 0.05 → -0.09 3.09 -0.12", "Ga -3.41 -1.52 -2.44 → -3.44 -1.54 -2.52", "Ga -0.06 -2.99 -0.10 → -0.09 -3.03 -0.12", "Ga -0.15 4.60 -3.02 → -0.21 4.59 -3.10", "Ga -3.24 -3.01 0.53 → -3.29 -3.02 0.48", "Ga -6.23 1.55 -0.12 → -6.36 1.61 -0.22", "Ga 2.88 -0.03 -2.36 → 2.78 0.03 -2.45", "Ga -3.28 3.10 0.52 → -3.29 3.09 0.48", "Ga 1.32 0.04 3.24 → 1.26 0.03 3.27", "Ga -0.14 -1.53 -3.05 → -0.12 -1.52 -3.06", "Ga -1.95 0.01 -5.12 → -1.87 0.03 -5.11", "Ga -1.94 3.10 -5.14 → -1.93 3.07 -5.13", "O 0.36 -1.50 2.95 → 0.34 -1.53 2.97", "O 0.33 1.56 2.94 → 0.34 1.60 2.97", "Ga -1.52 -1.53 2.63 → -1.52 -1.56 2.66", "Ga -1.56 1.58 2.63 → -1.52 1.62 2.66", "O -4.53 -0.09 -2.72 → -4.34 0.03 -2.71", "O -1.55 1.55 -6.20 → -1.50 1.55 -6.25"]}, "run_times": ["r²SCAN single point, in the DFT code, 2 runs (91 atoms): 10 s each on 16 vCPUs (AMD EPYC).", "HSE06 single point, in the DFT code, 2 runs (91 atoms): 49 to 55 s each on 16 vCPUs (AMD EPYC).", "RPA+ single point on r²SCAN's orbitals, in the DFT code, 2 runs (91 atoms): 1,303 to 1,344 s each on 32 vCPUs (AMD EPYC).", "RPA+ single point on HSE06's orbitals, in the DFT code, 2 runs (91 atoms): 1,555 to 1,568 s each on 32 vCPUs (AMD EPYC)."]}